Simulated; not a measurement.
{"formula": "La5RuGa2", "space_group": "Pbam", "property": "plasma frequency and Fermi velocity", "method": {"name": "r²SCAN", "program": "The DFT code and BoltzTraP2 26.3.1", "known_error": "In our tests on 28 metals, its plasma frequencies missed the measured ones by 13% in the median and were mostly too high, most of all in the magnets Fe and FeSn, at 1.7 and 2.6 times the measured."}, "notes": ["BoltzTraP2 interpolated the bands from 548 irreducible k-points. The sums over the Fermi surface are at 300 K, without spin–orbit coupling. The plasma frequency is Drude's, unscreened. All electrons are taken to have one mean free path λ, which isn't calculated. Correlations that make electrons heavier are left out."], "structure": {"cell": {"a": 8.089, "b": 12.216, "c": 4.765}, "sites": [["La", "2a", 0, 0, 0], ["La", "4g", 0.1434, 0.2987, 0], ["La", "4h", 0.1864, 0.5754, 0.5], ["Ru", "2c", 0, 0.5, 0], ["Ga", "4h", 0.0706, 0.8331, 0.5]], "relaxed_in": "r²SCAN", "starting_structure": "a calculated one from the Alexandria database"}, "values": {"plasma_frequency_eV": 2.11, "rms_fermi_velocity_1e5_m_per_s": 2.45, "resistivity_times_mean_free_path_1e-16_ohm_m2": 28.9, "lowest_plasma_frequency_eV": 2.03, "highest_plasma_frequency_eV": 2.25, "resistivity_times_mean_free_path_along_best_axis_1e-16_ohm_m2": 27.6, "resistivity_times_mean_free_path_along_worst_axis_1e-16_ohm_m2": 30.8}, "ground_state": {"method": "r²SCAN", "program": "dft", "energy_above_hull_meV_per_atom": 2, "magnetic_order": "none"}, "notes_on_the_results": {"notes": ["The plasma frequency is 2.25 eV along b, 2.05 along c and 2.03 along a, with a root mean square of 2.11. On their own k-mesh, these sums have 0.83 states per eV and atom at the Fermi level.", "The resistivity times λ is 27.6 × 10⁻¹⁶ Ω m² along b, 28.5 along c and 30.8 along a, with a harmonic mean of 28.9."]}, "run_times": {"this_property": ["r²SCAN single point with band energies, 7 runs (16 atoms, 96 k-points): from 21 s (bands at 40 k-points) to 79 s (bands at 548 k-points) on 16 vCPUs (AMD EPYC), summing to 6.5 min.", "BoltzTraP2, band interpolation and Boltzmann transport, 4 runs (16 atoms): from 2 s (12 bands, 40 irreducible k-points) to 6 s (12 bands, 548 irreducible k-points) on 4 vCPUs, summing to 14 s.", "Together these used 1.7 vCPU-hours."]}}